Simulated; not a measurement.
{"property": "capture of carriers at a defect's level", "host": "α-quartz SiO₂", "formula": "SiO2", "space_group": "P3_221", "defect": "B on a site of Si next to an interstitial Li", "symbol": "B_Si–Li_i", "level": "(-1/-2)", "method": "Every value is calculated by DFT, and not measured, in our plane-wave PAW DFT code. Each is under its method's name: the screened hybrid HSE06; DD-r²SCAN, which is r²SCAN with a share of 1/ε∞ = 0.417 of unscreened exact exchange; the middle-range hybrid HISS; or plain r²SCAN, whose gap is too narrow. The cell has 144 sites, on r²SCAN's lattice, with one mean-value k-point and smooth cutoffs centred on 510 eV (HSE06 and HISS) and 540 eV (DD-r²SCAN and r²SCAN). Each charge's start came from a search of many sites, shapes and spins in r²SCAN and HSE06, on an earlier build, or from further HSE06 relaxations that bettered it. HSE06 relaxed those starts. To find two states that a downhill path joins, one charge's structure is then given the other charge and relaxed. Each method relaxed both states at those spins, and followed each along the line through the minima, with closed shells kept unpolarised. Lower electronic states were searched for at both minima's structures, and not at the other points. The points take a looser SCF tolerance than the default, which moved a test's energy by under 0.2 meV. Where the carrier leaves its orbital on the defect, the difference of the two curves is extended as a straight line. Levels have Kumagai and Oba's correction (Phys. Rev. B 89, 195205), and count from that method's own band edges. The ions beyond the cell are added, as a second vibration that a point charge displaces, to the relaxation energies, Huang–Rhys factors, light, barriers and cross-sections. Cross-sections follow Alkauskas, Yan and Van de Walle (Phys. Rev. B 90, 075202), on each method's anharmonic curves. All take HSE06's electron–phonon coupling with the bands within 26 meV of the edge, uncorrected for the cell's charge, and a point charge's Sommerfeld factor at HSE06's harmonic mean mass. That analysis is by our own code. There is no spin–orbit coupling, dispersion term, vibrational entropy or narrowing of the gap by vibrations.", "lab_check": {"result": "This kind missed most of the marks that were set before it was compared with measurements. Only its levels passed. The figures are HSE06's, mostly for Si, Ge and GaN, and no gate oxide or silicon nitride was checked.", "levels": "Passed in HSE06 and DD-r²SCAN, and missed in the other two. 55 of 57 were found, and missed by 0.13 eV on average (10% of the gap), and by up to 0.67. DD-r²SCAN's missed by 0.13, HISS's by 0.18 and r²SCAN's by 0.28. Differences within a host missed by 0.14 eV, which is 90% of their mean size, though those over 0.2 eV had the right sign in 93% of pairs. The only three in oxides (Ga₂O₃ and ZnO) were all about 0.4 eV too shallow (34 to 71% of their depth). HSE06's gaps of GaN and AlN are 8% too narrow, and the other hybrids' 5 to 16% too wide. Oxides' gaps may be further off.", "relaxation_energies": "Missed. 20 were too large by 0.17 eV on average (53% of the measured mean), as an offset and not a factor, and the other hybrids' were larger still. In GaN about 0.07 eV of that comes from how the measured ones are defined. Changes within a host were good to 28%, and those over 0.1 eV had the right sign in 96% of pairs. Ten phonon energies were 37% too low, largely as they leave out the ions beyond the cell.", "light": "Missed. All 16 energies were too low, by 0.45 eV on average (17%; DD-r²SCAN's missed by 12% and HISS's by 11%) and by up to 1.3 in ZnO, though changes over 0.2 eV within a host all had the right sign. Ten widths in GaN were within 11% on average, but their order was unreliable.", "cross_sections": "Missed badly. 30 of 44 got a value. The 16 that release under three times their relaxation energy were off by a median factor of 10, and by up to 10⁵. The other 14 were off by a median factor of about 6,000, and by up to 10¹⁰ or more, nearly all too low, as were all 7 at attractive centres.", "barriers": "Missed. The cross-sections' own had a value for only 11, which missed by 0.02 eV on average, or as much as their size. Of the 16 classical barriers on the curves, 8 were under 0.1 eV, and the rest were 0.12 to 2.3 eV. So a high barrier or a small cross-section here doesn't show that the real capture is slow."}, "known_error": "A random sample, of 69 levels of 25 defects, was repeated in HSE06 in a cell about twice as large, at one k-point. In gaps over 2 eV the levels moved by 0.3% of the gap on average, the relaxation energies by 1.5% of their mean and the barriers by 5% of theirs. In narrower gaps those were 1.3%, 7% and 27%, the last mostly in a few cases. Cross-sections typically moved under twofold, but at worst by over 10⁵ (in Ge). By the later, fuller set of those repeats, about one in nine distances between the minima, and one in seven Huang–Rhys factors, moved by 10% or more. Searching 26 crossings in all coordinates changed their barriers by about 20% of their mean, and lowered 5 by over 0.1 eV. In a small cell, VASP's HSE06 repeated 172 sums of the two relaxation energies to 0.3% of their mean in the wider gaps, and to 0.5% in the narrower. In one more it ended in another electronic state, and was 55% higher. A barrier that rests on an extended curve is rough. Searching 61 defects again, with three times the random moves, found a lower state at 7 of their 183 stable charges (4%).", "definitions": "Q is the mass-weighted distance along the straight line from the higher charge's minimum (x = 0) to the lower's (x = 1). A charge's relaxation energy is its energy at the other's structure above its own minimum. Its phonon energy is from the cell's curvature along Q about that minimum, and its Huang–Rhys factor counts the phonons in its relaxation. A barrier on the curves is the least classical energy at which the two states meet, with the carrier at its band's edge. Tunnelling or a crossing off the line can make a real activation energy far lower, and a repulsive centre's field adds to it. Marcus's is (released − λ)²/4λ, for the mean relaxation energy λ, where the two are within twofold. A capture is inverted if it releases more than the final charge's relaxation energy. Light's energies are vertical ones, between the level and that band's edge. They're given where they lie in the gap and both charges keep the carrier on the defect, and don't show that it glows. A width is at half height, for a Gaussian. It takes one vibration along the line for all those in the cell, and so is narrower than they would give wherever soft and stiff ones both take part. A cross-section is for direct capture by many phonons alone, into one final structure, and is the coefficient over √(3kT/m), with the density-of-states mass. It leaves out capture through excited or hydrogen-like states, other vibrations, Auger capture and light, so a real one can be far larger. The carrier is taken to be in its band, though many oxides trap holes by themselves. A host's atom between the sites, with an empty site beside it, has sometimes just swung aside by about 1 Å, with its bonds whole. A small v is a vacancy.", "notes_with_values_in_HSE06_unless_they_name_another_method": ["Some of these results are doubtful; see the notes after them."], "band_gap_eV": {"HSE06": 7.82, "DD-r²SCAN": 10.58, "HISS": 8.97, "r²SCAN": 6.61}, "level_above_valence_band_eV": {"HSE06": 7.64, "DD-r²SCAN": 9.66, "HISS": 8.55, "r²SCAN": 6.82}, "distance_between_the_minima_u½Å": {"HSE06": 4.01, "DD-r²SCAN": 4.09, "HISS": 4.11, "r²SCAN": 3.57}, "longest_move_of_an_atom_Å": {"HSE06": 0.63, "DD-r²SCAN": 0.63, "HISS": 0.63, "r²SCAN": 0.56}, "part_of_each_relaxation_energy_from_ions_beyond_the_cell_eV": 0.33, "states": [{"charge": -1, "net_spin_μB": 1, "structure_in_HSE06": "One B lies on a 4-fold site of Si, with 4 O at 1.43 to 1.51 Å and 1 Li at 2.42 Å. One Li lies between the sites, with 3 O at 1.86 to 2.08 Å, 1 B at 2.42 Å and 1 Si at 2.61 Å. Those two atoms are 2.42 Å apart.", "relaxation_energy_eV": {"HSE06": 1.89, "DD-r²SCAN": 1.97, "HISS": 1.99, "r²SCAN": 1.8}, "phonon_energy_meV": {"HSE06": 29, "DD-r²SCAN": 30, "HISS": 30, "r²SCAN": 30}, "Huang_Rhys_factor": {"HSE06": 56.0, "DD-r²SCAN": 57.0, "HISS": 58.0, "r²SCAN": 51.0}}, {"charge": -2, "net_spin_μB": 0, "structure_in_HSE06": "One B lies on a 4-fold site of Si, with 4 O at 1.43 to 1.50 Å and 1 Li at 2.38 Å. One Li lies between the sites, with 2 O at 1.86 Å, 1 B at 2.38 Å and 1 Si at 2.46 Å. Those two atoms are 2.38 Å apart.", "relaxation_is_a_rough_one_from_an_extended_curve_in": "r²SCAN", "relaxation_energy_eV": {"HSE06": 1.53, "DD-r²SCAN": 1.74, "HISS": 1.73, "r²SCAN": 1.35}, "phonon_energy_meV": {"HSE06": 32, "DD-r²SCAN": 32, "HISS": 32, "r²SCAN": 33}, "Huang_Rhys_factor": {"HSE06": 40.0, "DD-r²SCAN": 46.0, "HISS": 46.0, "r²SCAN": 34.0}}], "electron_capture": {"reaction": "B_Si–Li_i(-1) + e⁻ → B_Si–Li_i(-2)", "centre": "repulsive", "energy_released_eV": {"HSE06": 0.18, "DD-r²SCAN": 0.92, "HISS": 0.43, "r²SCAN": -0.22}, "Marcus's_barrier_eV": {"HSE06": 0.34, "DD-r²SCAN": 0.12, "HISS": 0.28, "r²SCAN": 0.51}, "absorbed_light_that_frees_the_carrier_eV": {"HSE06": 2.07, "DD-r²SCAN": 2.88, "HISS": 2.41, "r²SCAN": 1.58}, "doubts_on_the_cross_section": "A point charge overstates the repulsion of so heavy or weakly screened a carrier.", "direct_multiphonon_cross_section_at_300_K_cm²": {"HSE06": 3.3e-24, "DD-r²SCAN": 6.9e-20, "HISS": 6.7e-23, "r²SCAN": "under 1e-24"}, "its_range_among_the_hybrids_in_decades": 4.3, "in_HSE06": {"coupling_eV_per_u½Å": 0.1, "coupling_taken_at": "B_Si–Li_i(-2)", "Sommerfeld_factor_at_300_K": 3.5e-05, "coefficient_at_300_K_cm³_per_s": 5.5e-17, "cross_section_cm²": {"150 K": "under 1e-24", "450 K": 6.9e-22}}}, "hole_capture": {"reaction": "B_Si–Li_i(-2) + h⁺ → B_Si–Li_i(-1)", "centre": "attractive", "energy_released_eV": {"HSE06": 7.64, "DD-r²SCAN": 9.66, "HISS": 8.55, "r²SCAN": 6.82}, "barrier_rests_on_an_extended_curve_in": "HSE06, HISS and r²SCAN", "barrier_on_the_curves_eV": {"HSE06": "over 2.5", "DD-r²SCAN": "over 2.5", "HISS": "over 2.5", "r²SCAN": "over 2.5"}, "Marcus's_barrier_eV": {"HSE06": "over 2.5", "DD-r²SCAN": "over 2.5", "HISS": "over 2.5", "r²SCAN": "over 2.5"}, "emitted_light_eV": {"HSE06": 5.75, "DD-r²SCAN": 7.7, "HISS": 6.56, "r²SCAN": 5.03}, "its_width_at_0_K_eV": {"HSE06": 0.68, "DD-r²SCAN": 0.69, "HISS": 0.69, "r²SCAN": 0.69}, "doubts_on_the_cross_section": "In HSE06 the capture releases over three times its relaxation energy, where one vibration gives far too little, and other routes usually take over. An attractive centre often captures much faster through its hydrogen-like states.", "direct_multiphonon_cross_section_at_300_K_cm²": {"HSE06": "under 1e-24", "DD-r²SCAN": "under 1e-24", "HISS": "under 1e-24", "r²SCAN": "under 1e-24"}, "in_HSE06": {"coupling_eV_per_u½Å": 0.014, "coupling_taken_at": "B_Si–Li_i(-1)", "Sommerfeld_factor_at_300_K": 130.0}}, "agreement_between_methods": {"the_level_lies": {"in the gap's upper half": "HSE06, DD-r²SCAN and HISS", "outside the gap": "r²SCAN"}, "the_lower_barrier_on_the_curves_is": {"the electron's": "HSE06, DD-r²SCAN, HISS and r²SCAN"}, "the_electron's_capture_is": {"not inverted": "HSE06, DD-r²SCAN, HISS and r²SCAN"}, "the_hole's_capture_is": {"inverted": "HSE06, DD-r²SCAN, HISS and r²SCAN"}, "range_of_λ_among_the_hybrids_as_percent_of_its_mean": 8}, "atoms_in_HSE06": {"orbital_that_takes_the_carrier": "By Löwdin's projections at x = 0.5 and one k-point, which can make like atoms differ, it has 47% on Si1 (mostly p), 18% on Li1 (mostly s), 10% on O6 (mostly p) and 10% on O5 (mostly p), and 3% on the half of the atoms that is furthest from the defect.", "bonds_and_near_distances_that_change_most_Å_from_-1_to_-2": ["O5–Li1 2.083 → 2.844", "Si1–Li1 2.606 → 2.462", "Si1–O5 1.757 → 1.900", "Si1–O6 1.702 → 1.829", "Si1–O7 1.658 → 1.730", "Si1–O8 1.662 → 1.729"], "columns": "atom | place at x = 0, in Å from the defect's middle | move to x = 1, in Å | moments at x = 0 and 1, in μB | Bader charges likewise", "nearest_atoms": ["B1 | -0.68 0.95 -0.30 | -0.05 0.04 -0.03 | 0.00 0.00 | 2.46 2.46", "Li1 | 0.68 -0.95 0.30 | -0.04 0.07 -0.16 | 0.10 0.00 | 0.89 0.87", "O1 | -1.56 1.33 -1.38 | -0.04 0.01 -0.05 | 0.00 0.00 | -1.66 -1.66", "O2 | -0.61 1.98 0.71 | -0.08 0.05 -0.05 | 0.00 0.00 | -1.66 -1.66", "O3 | -1.07 -0.34 0.34 | -0.04 0.04 -0.02 | 0.01 0.00 | -1.67 -1.67", "O4 | 0.69 0.61 -0.83 | -0.04 0.08 -0.02 | 0.01 0.00 | -1.67 -1.67", "O5 | 2.06 -2.33 1.05 | 0.37 -0.40 0.32 | 0.12 0.00 | -1.71 -1.67", "Si1 | 1.70 -3.25 -0.40 | -0.04 0.17 0.07 | 0.43 0.00 | 2.65 1.85", "O6 | 0.94 -3.40 -1.92 | -0.01 0.02 -0.06 | 0.13 0.00 | -1.69 -1.68", "O7 | 1.30 -4.68 0.32 | -0.11 0.05 -0.08 | 0.03 0.00 | -1.68 -1.67", "O8 | 3.26 -3.49 -0.92 | -0.04 -0.04 -0.01 | 0.02 0.00 | -1.68 -1.67", "O9 | 3.97 -1.71 2.78 | 0.15 0.13 0.07 | 0.01 0.00 | -1.68 -1.68"]}, "curves_in_HSE06": {"columns": "x | Q in u½Å | the cell's energy in eV above its own minimum, of B_Si–Li_i(-1) | of B_Si–Li_i(-2). Brackets mark a point that the curve leaves out, as one charge's electrons are changing their state there or before it, and a dash one that wasn't obtained.", "points": ["-0.96 | -3.85 | 2.703 | (4.095)", "-0.78 | -3.12 | 1.482 | (2.937)", "-0.57 | -2.27 | 0.664 | (2.184)", "-0.30 | -1.21 | 0.164 | (1.658)", "0.00 | 0.00 | 0.000 | 1.200", "0.17 | 0.67 | 0.043 | 0.940", "0.33 | 1.34 | 0.169 | 0.670", "0.50 | 2.01 | 0.379 | 0.413", "0.67 | 2.67 | 0.676 | 0.198", "0.83 | 3.34 | 1.066 | 0.053", "1.00 | 4.01 | 1.554 | 0.000", "1.28 | 5.12 | 2.589 | 0.162", "1.53 | 6.12 | 3.771 | 0.614", "1.78 | 7.15 | 5.205 | 1.407", "2.05 | 8.23 | (6.857) | 2.605"]}, "host_crystal": {"primitive_cell_Å": ["4.9192 0.0000 0.0000", "-2.4596 4.2602 0.0000", "0.0000 0.0000 5.4160"], "supercell_matrix": [[-2, 1, 0], [-2, -3, 0], [2, 1, 2]], "nearest_image_Å": 13, "means_over_directions_in_r²SCAN": {"optical_permittivity": 2.4, "static_permittivity": 4.5, "mean_longitudinal_optical_phonon_meV": 124}, "masses_of_one_band_and_valley_in_HSE06": {"electron": {"density_of_states": 0.49, "harmonic_mean": 0.49}, "hole": {"density_of_states": 4.2, "harmonic_mean": 3.0}}}, "notes_on_the_results": {"notes_with_values_in_HSE06_unless_they_name_another_method": ["B_Si–Li_i(-1) is never the lowest charge (a negative U), by at least 0.98 eV: 0 and -2 are equal at 7.40 eV from the valence band's edge.", "This B_Si–Li_i(-2) lies 1.22 eV above the lowest that was found at that charge, and so is metastable. The level between the two charges' lowest states is at 6.42 eV from the valence band's edge.", "In HSE06, DD-r²SCAN and HISS an atom moves by over 0.6 Å, so one straight vibration describes the change only roughly.", "In r²SCAN the level lies outside the gap, so one of the two charges would give up its carrier to a band.", "A level that involves a strongly relaxed state can depend on the cell. "]}, "run_times": ["HSE06 relaxation and search for lower electronic states in our DFT code, 4 runs (145 atoms): 18 to 26 s each on one H100.", "HSE06 in our DFT code: both charges' relaxations, the points of both curves, and the searches for lower electronic states (145 atoms): 142 s on one H100.", "HSE06 relaxation of the perfect supercell, and band edges in the primitive cell, in our DFT code (144 atoms): 15 s on one H200.", "HSE06 electron–phonon couplings with the band edges in our DFT code (145 atoms): 106 s on one H100.", "DD-r²SCAN in our DFT code: both charges' relaxations, the points of both curves, and the searches for lower electronic states (145 atoms): 232 s on one H100.", "DD-r²SCAN relaxation of the perfect supercell, and band edges in the primitive cell, in our DFT code (144 atoms): 14 s on one H200.", "HISS in our DFT code: both charges' relaxations, the points of both curves, and the searches for lower electronic states (145 atoms): 454 s on one H100.", "HISS relaxation of the perfect supercell, and band edges in the primitive cell, in our DFT code (144 atoms): 24 s on one H200.", "r²SCAN in our DFT code: both charges' relaxations, the points of both curves, and the searches for lower electronic states (145 atoms): 765 s on 32 vCPUs (AMD EPYC 9755).", "r²SCAN relaxation of the perfect supercell, and band edges in the primitive cell, in our DFT code (144 atoms): 10 s on 32 vCPUs (AMD EPYC)."]}